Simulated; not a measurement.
{"formula": "Ba3Al2P4", "space_group": "Pnma", "property": "phonon spectrum", "method": {"name": "harmonic phonons by finite displacements in r²SCAN+rVV10", "program": "The DFT code for the forces and phonopy 4.13 for the interpolation, with our own scripts for the force constants and sums", "known_error": "In our tests of r²SCAN on insulators without moments, the highest optical frequency at Γ, without any longitudinal shift, was typically 1.3% from the measured one (91 crystals) and the entropy at 298 K 1.2% (62), with nine in ten within about 6 and 4%, but one soft polar mode was 30% too low."}, "notes": ["The force constants are from frozen waves at 8 distinct wavevectors, on a superlattice that is at least 14 Å across.", "The LO–TO splitting is from Born charges and ε∞ found by perturbation theory with r²SCAN.", "The optical frequencies at Γ are without the shift of the longitudinal modes.", "The sums over the modes are given whether or not the crystal survives to each temperature, and leave out anharmonicity and thermal expansion.", "An instability between the calculated wavevectors could be missed, as could a weak one to a uniform strain.", "The Debye temperature is that of a Debye spectrum with the same mean frequency, and can lie far from the usual one, which rests on the sound waves.", "The dispersion's lines are in the reciprocal axes of the conventional cell, and run from Γ up to the wave that doubles the primitive cell. A point with * is interpolated, which is least sure for the lowest branches, and can make a real mode imaginary. At ζ = 0 the longitudinal modes have their shift for that direction. Only the lowest and the highest modes are listed, and … stands for the rest.", "Wavevectors q are in the reciprocal axes of the conventional cell.", "The remaining notes are on the crystal's structure and ground state.", "The gap in r²SCAN+rVV10 is typically 20 to 30% too narrow, by our tests."], "structure": {"cell": {"a": 7.264, "b": 11.532, "c": 11.602}, "sites": [["Ba", "4c", 0.0963, 0.25, 0.2341], ["Ba", "8d", 0.0784, 0.0772, 0.8614], ["Al", "8d", 0.0582, 0.125, 0.536], ["P", "4c", 0.3074, 0.25, 0.4721], ["P", "4c", 0.4096, 0.25, 0.8308], ["P", "8d", 0.1531, 0.5568, 0.6128]], "relaxed_in": "r²SCAN+rVV10", "starting_structure": "a calculated one from the Materials Project"}, "values": {"has_imaginary_modes": false, "highest_frequency_cm-1": 439, "optical_frequencies_at_gamma_cm-1": [46, 49, 57, 58, 58, 58, 60, 62, 62, 65, 66, 66, 69, 70, 73, 73, 76, 79, 80, 82, 82, 87, 88, 88, 89, 90, 95, 96, 97, 98, 100, 103, 104, 107, 113, 130, 134, 135, 136, 140, 145, 145, 150, 151, 155, 156, 158, 161, 162, 162, 164, 176, 177, 178, 183, 194, 195, 199, 204, 205, 206, 207, 212, 216, 216, 221, 224, 229, 235, 238, 243, 258, 259, 270, 272, 289, 293, 298, 302, 304, 305, 306, 312, 312, 316, 337, 338, 338, 338, 340, 343, 355, 360, 379, 383, 384, 384, 386, 392, 395, 412, 419, 425, 432, 438], "highest_longitudinal_frequency_at_gamma_cm-1": 439, "frequencies_at_zone_boundary_cm-1": {"q = (0, 0, 1/2)": [32, 32, 37, 37, 56, 56, 58, 58, 61, 61, 63, 63, 65, 65, 65, 65, 69, 69, 73, 73, 79, 79, 80, 80, 83, 83, 90, 90, 91, 91, 95, 95, 100, 100, 101, 101, 110, 110, 133, 133, 135, 135, 150, 150, 151, 151, 158, 158, 160, 160, 161, 161, 163, 163, 177, 177, 179, 179, 199, 199, 200, 200, 205, 205, 214, 214, 215, 215, 220, 220, 235, 235, 241, 241, 259, 259, 271, 271, 291, 291, 300, 300, 304, 304, 309, 309, 316, 316, 337, 337, 339, 339, 341, 341, 360, 360, 382, 382, 383, 383, 391, 391, 414, 414, 423, 423, 434, 434], "q = (0, 1/2, 0)": [34, 34, 35, 35, 49, 49, 59, 59, 60, 60, 67, 67, 68, 68, 70, 70, 72, 72, 73, 73, 78, 78, 78, 78, 82, 82, 89, 89, 91, 91, 98, 98, 101, 101, 105, 105, 121, 121, 121, 121, 137, 137, 141, 141, 149, 149, 155, 155, 156, 156, 160, 160, 171, 171, 175, 175, 184, 184, 185, 185, 201, 201, 208, 208, 213, 213, 219, 219, 232, 232, 232, 232, 237, 237, 239, 239, 285, 285, 286, 286, 301, 301, 303, 303, 312, 312, 319, 319, 338, 338, 342, 342, 345, 345, 357, 357, 383, 383, 387, 387, 390, 390, 421, 421, 422, 422, 432, 432], "q = (1/2, 0, 1/2)": [38, 38, 52, 52, 58, 58, 59, 59, 64, 64, 67, 67, 68, 68, 70, 70, 72, 72, 74, 74, 76, 76, 82, 82, 86, 86, 90, 90, 94, 94, 94, 94, 97, 97, 102, 102, 104, 104, 133, 133, 137, 137, 149, 149, 149, 149, 153, 153, 156, 156, 159, 159, 161, 161, 176, 176, 182, 182, 195, 195, 201, 201, 202, 202, 208, 208, 214, 214, 222, 222, 234, 234, 243, 243, 259, 259, 270, 270, 289, 289, 300, 300, 306, 306, 307, 307, 314, 314, 339, 339, 340, 340, 343, 343, 367, 367, 384, 384, 385, 385, 391, 391, 398, 398, 424, 424, 435, 435], "q = (0, 1/2, 1/2)": [42, 42, 44, 44, 51, 51, 52, 52, 60, 60, 64, 64, 68, 68, 69, 69, 71, 71, 77, 77, 78, 78, 80, 80, 84, 84, 88, 88, 89, 89, 92, 92, 96, 96, 109, 109, 117, 117, 120, 120, 136, 136, 142, 142, 153, 153, 154, 154, 157, 157, 161, 161, 172, 172, 174, 174, 183, 183, 187, 187, 200, 200, 209, 209, 212, 212, 220, 220, 231, 231, 234, 234, 238, 238, 238, 238, 285, 285, 286, 286, 301, 301, 302, 302, 312, 312, 319, 319, 338, 338, 342, 342, 345, 345, 355, 355, 383, 383, 383, 383, 391, 391, 422, 422, 423, 423, 428, 428], "q = (1/2, 0, 0)": [44, 44, 46, 46, 52, 52, 61, 61, 62, 62, 68, 68, 69, 69, 72, 72, 72, 72, 78, 78, 79, 79, 85, 85, 85, 85, 86, 86, 93, 93, 95, 95, 97, 97, 98, 98, 108, 108, 133, 133, 139, 139, 144, 144, 150, 150, 154, 154, 156, 156, 160, 160, 161, 161, 176, 176, 182, 182, 197, 197, 199, 199, 201, 201, 209, 209, 215, 215, 224, 224, 233, 233, 243, 243, 258, 258, 270, 270, 290, 290, 300, 300, 306, 306, 307, 307, 314, 314, 339, 339, 340, 340, 343, 343, 372, 372, 382, 382, 386, 386, 390, 390, 397, 397, 425, 425, 434, 434], "q = (1/2, 1/2, 0)": [49, 49, 49, 49, 57, 57, 57, 57, 64, 64, 64, 64, 69, 69, 69, 69, 75, 75, 75, 75, 79, 79, 79, 79, 89, 89, 89, 89, 96, 96, 96, 96, 102, 102, 102, 102, 115, 115, 115, 115, 138, 138, 138, 138, 151, 151, 151, 151, 158, 158, 158, 158, 174, 174, 174, 174, 183, 183, 183, 183, 204, 204, 204, 204, 216, 216, 216, 216, 231, 231, 231, 231, 239, 239, 239, 239, 284, 284, 284, 284, 302, 302, 302, 302, 313, 313, 313, 313, 339, 339, 339, 339, 350, 350, 350, 350, 390, 390, 390, 390, 400, 400, 400, 400, 425, 425, 425, 425], "q = (1/2, 1/2, 1/2)": [50, 50, 50, 50, 58, 58, 58, 58, 64, 64, 64, 64, 70, 70, 70, 70, 74, 74, 74, 74, 80, 80, 80, 80, 86, 86, 86, 86, 96, 96, 96, 96, 103, 103, 103, 103, 114, 114, 114, 114, 137, 137, 137, 137, 153, 153, 153, 153, 158, 158, 158, 158, 173, 173, 173, 173, 184, 184, 184, 184, 204, 204, 204, 204, 216, 216, 216, 216, 231, 231, 231, 231, 239, 239, 239, 239, 284, 284, 284, 284, 302, 302, 302, 302, 313, 313, 313, 313, 339, 339, 339, 339, 350, 350, 350, 350, 387, 387, 387, 387, 402, 402, 402, 402, 425, 425, 425, 425]}, "dispersion_cm-1": {"(ζ, 0, 0)": {"ζ = 0": [0, 0, 0, 46, 49, 57, 58, 58, 58, 60, 62, 62, 65, 66, 66, 69, 70, 73, "…", 416, 419, 425, 432, 439], "ζ = 1/4*": [26, 31, 44, 50, 52, 53, 56, 60, 62, 64, 64, 64, 64, 66, 68, "…", 408, 420, 428, 431, 437], "ζ = 1/2": [44, 44, 46, 46, 52, 52, 61, 61, 62, 62, 68, 68, 69, 69, 72, 72, 73, 73, 77, 77, 79, 79, 85, 85, 85, 85, 86, 86, 93, 93, "…", 386, 386, 390, 390, 397, 397, 425, 425, 434, 434]}, "(0, ζ, 0)": {"ζ = 0": [0, 0, 0, 46, 49, 57, 58, 58, 60, 61, 62, 62, 65, 66, 66, 70, 70, "…", 419, 425, 425, 432, 438], "ζ = 1/4*": [17, 18, 31, 46, 49, 49, 58, 58, 59, 61, 61, 64, 67, 67, 70, "…", 420, 424, 425, 431, 436], "ζ = 1/2": [34, 34, 35, 35, 49, 49, 59, 59, 60, 60, 67, 67, 68, 68, 70, 70, 72, 72, 73, 73, 77, 77, 78, 78, 82, 82, 89, 89, 91, 91, "…", 387, 387, 390, 390, 421, 421, 422, 422, 432, 432]}, "(0, 0, ζ)": {"ζ = 0": [0, 0, 0, 46, 49, 57, 58, 58, 58, 60, 62, 62, 65, 66, 66, 69, 70, 73, 73, "…", 416, 420, 425, 432, 438], "ζ = 1/4*": [18, 19, 34, 42, 47, 56, 56, 58, 59, 59, 61, 62, 65, 65, 67, 67, "…", 416, 421, 424, 433, 436], "ζ = 1/2": [32, 32, 37, 37, 56, 56, 58, 58, 61, 61, 63, 63, 65, 65, 65, 65, 69, 69, 73, 73, 79, 79, 80, 80, 83, 83, 90, 90, 91, 91, "…", 383, 383, 391, 391, 414, 414, 423, 423, 434, 434]}}, "density_of_states": {"bin_width_cm-1": 25, "percent_of_modes": [0, 3, 14, 14, 5, 6, 9, 6, 8, 5, 2, 3, 7, 6, 2, 6, 3, 2]}, "mean_frequency_cm-1": 196, "mean_frequency_by_element_cm-1": {"Ba": 82, "Al": 288, "P": 235}, "debye_temperature_of_the_mean_frequency_K": 375, "widest_gap_cm-1": 14, "branch_groups": [{"branches": 76, "range_cm-1": [0, 260], "kinetic_energy_percent": {"Ba": 47, "P": 41, "Al": 12}}, {"branches": 12, "range_cm-1": [270, 323], "kinetic_energy_percent": {"P": 61, "Al": 39}}, {"branches": 20, "range_cm-1": [337, 439], "kinetic_energy_percent": {"Al": 51, "P": 49}}], "zero_point_energy_meV_per_atom": 36.4, "vibrational_free_energy_meV_per_atom": {"50 K": 36, "100 K": 32, "200 K": 13, "298 K": -16, "600 K": -147, "1000 K": -379}, "vibrational_entropy_J_per_K_mol_atoms": {"50 K": 4.3, "100 K": 11.7, "200 K": 24.0, "298 K": 32.6, "600 K": 49.2, "1000 K": 61.8}, "isochoric_heat_capacity_J_per_K_mol_atoms": {"50 K": 7.5, "100 K": 14.3, "200 K": 20.6, "298 K": 22.7, "600 K": 24.3, "1000 K": 24.7}, "isochoric_specific_heat_at_298_K_J_per_g_K": 0.347, "mean_on_site_force_constant_N_per_m": {"Ba": 64, "Al": 149, "P": 116}, "rms_displacement_along_one_axis_at_298_K_Å": {"Ba": 0.107, "Al": 0.092, "P": 0.098}, "rms_displacement_along_one_axis_at_0_K_Å": {"Ba": 0.041, "Al": 0.052, "P": 0.053}, "rms_displacement_by_axis_at_298_K_Å": {"Ba": {"a": 0.109, "b": 0.11, "c": 0.104}, "Al": {"a": 0.094, "b": 0.089, "c": 0.092}, "P": {"a": 0.1, "b": 0.097, "c": 0.096}}}, "ground_state": {"method": "r²SCAN+rVV10", "program": "dft", "energy_above_hull_meV_per_atom": 0, "magnetic_order": "none"}, "notes_on_the_results": {"notes": ["The zone's boundary is listed only where a wave doubles the cell. The softest mode there has 81% of its kinetic energy on Ba and 14% on P, and moves the atoms mostly along b. Ba moves furthest.", "The remaining notes are on the crystal's structure and ground state.", "An estimate puts this formula's other structure higher. It rests on a stored DFT result in the DFT code's r²SCAN, shifted by a fit to the scale of the DFT code's r²SCAN+rVV10. Only the shift depends on a structure that a learned potential relaxed."]}, "run_times": {"this_property": ["r²SCAN+rVV10 single point, 132 runs: from 26 s (36 atoms, 32 k-points) to 2.5 min (72 atoms, 16 k-points) on 16 vCPUs, summing to 2.8 h.", "r²SCAN DFPT permittivity and Born charges with their ground state (36 atoms, 16 k-points, further k-points of its own for the field's response): 91 s on 16 vCPUs (AMD EPYC).", "phonopy, phonon spectrum and thermal properties from given force constants (36 atoms): 14 s on 4 vCPUs (Intel Xeon).", "phonopy, phonon density of states from given force constants (36 atoms): 3 s on 4 vCPUs (Intel Xeon).", "phonopy, phonon dispersion from given force constants (36 atoms): 2 s on 4 vCPUs (Intel Xeon).", "Together these used 45 vCPU-hours."]}}